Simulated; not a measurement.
{"formula": "Pd2Sc2O7", "space_group": "Fd-3m", "property": "dielectric response", "method": {"name": "r²SCAN perturbation theory, at 0 K", "program": "dft"}, "notes": ["The indices and the reflectance, at normal incidence, hold well below the gap and above the vibrations, and the polarisability is by Clausius and Mossotti's relation.", "Tensors have x along a and y in the plane of a and b, and a Born tensor is that of the atom at its site's listed position, with a row for each direction of the field. An element's sites are numbered in the structure's order.", "The listed frequencies are harmonic, at Γ and transverse, with each degenerate set given once. Stability away from Γ wasn't calculated.", "The remaining notes are on the crystal's structure and ground state.", "In our tests on compounds of Rh, Ir, Pd, Pt or Au with oxygen or a halogen, the gap in r²SCAN was typically 30 to 50% narrower than HSE06's, which may itself be too wide."], "caution": "Some of these results are doubtful; see the notes after them.", "values": {"static_permittivity": 20.2, "electronic_permittivity": 8.23, "ionic_permittivity": 12.0, "refractive_index": 2.87, "principal_refractive_indices": [2.868, 2.868, 2.868], "birefringence": 0.0, "reflectance_below_the_gap": 0.233, "electronic_polarisability_Å3_per_formula_unit": 19.9, "static_permittivity_tensor": [[20.2, 0, 0], [0, 20.2, 0], [0, 0, 20.2]], "electronic_permittivity_tensor": [[8.23, 0, 0], [0, 8.23, 0], [0, 0, 8.23]], "born_charges_e": [{"site": "Pd", "mean": 2.68, "tensor": [[2.68, -1.24, -1.24], [-1.24, 2.68, -1.24], [-1.24, -1.24, 2.68]]}, {"site": "Sc", "mean": 4.04, "tensor": [[4.04, -0.07, -0.07], [-0.07, 4.04, -0.07], [-0.07, -0.07, 4.04]]}, {"site": "O1", "mean": -2.76}, {"site": "O2", "mean": -1.78, "tensor": [[-1.42, 0, 0], [0, -1.96, 0.84], [0, 0.84, -1.96]]}], "infrared_active_frequencies_cm-1": [169, 220, 271, 334, 381, 568, 669], "permittivity_that_each_adds": [7.61, 0.04, 0.22, 0.05, 2.84, 0.24, 0.97], "other_optical_frequencies_cm-1": [136, 161, 227, 264, 272, 309, 359, 408, 413, 417, 459, 501, 518, 553, 574, 664, 704, 724], "highest_polar_longitudinal_frequency_cm-1": 719}, "structure": {"origin_choice": 2, "cell": {"a": 9.809}, "sites": [["Pd", "16c", 0, 0, 0], ["Sc", "16d", 0.5, 0.5, 0.5], ["O", "8b", 0.375, 0.375, 0.375], ["O", "48f", 0.3468, 0.125, 0.125]], "relaxed_in": "r²SCAN", "starting_structure": "a calculated one from the Alexandria database"}, "ground_state": {"method": "r²SCAN", "program": "dft", "energy_above_hull_meV_per_atom": 0, "magnetic_order": "none"}, "notes_on_the_results": {"notes": ["The k-mesh may be coarse for the vibrations. It wasn't refined further, since a small error in their forces would change the static permittivity by under 4%.", "Of the 12.0 that the ions add to the mean permittivity, 7.61 comes from the vibration at 169 cm⁻¹ (kinetic energy 58% Sc and 35% Pd), 2.84 from that at 381 cm⁻¹ (84% O) and 0.97 from that at 669 cm⁻¹ (87% O and 12% Pd). The polar vibrations' mean frequency, weighted by what each adds and taken over inverse squares, is 202 cm⁻¹.", "The lowest optical vibration's kinetic energy is 99% Sc, and the highest one's 100% O.", "The structure's symmetry forbids piezoelectricity."], "on_the_method": {"known_error": "In our tests against measurements, in r²SCAN, electronic permittivities over 5, in transition metals' compounds, were typically 16% too high (12 crystals), and static ones from 20 to 40 were 16% off (20, mostly measured at room temperature)."}}, "run_times": {"this_property": ["r²SCAN DFPT Γ-point phonons, permittivity and Born charges with their ground state (22 atoms, 4×4×4 k-mesh, further k-points of its own for the field's response): 52 s on 16 vCPUs (AMD EPYC)."]}}